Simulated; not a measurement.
{"formula": "NaFe(SeO4)2", "space_group": "C2/m", "property": "electric field gradients and quadrupole couplings", "method": {"name": "r²SCAN+U (U = 2.5 eV on Fe)", "program": "dft", "known_error": "In our tests on 74 crystals, none a known magnet or with a U, 83 quadrupole couplings lay typically 10% from the measured ones, but small ones can be far off, and in four salts with nearly degenerate d orbitals Fe's Mössbauer splittings were mostly 1.6 to 3 times too large."}, "notes": ["The gradients are for atoms at rest. Vzz is the tensor's principal value of largest size. A coupling is the size of eQVzz/h, for the isotope's tabulated quadrupole moment Q (Stone, IAEA, INDC(NDS)-0833, 2021). A site's number counts its element's sites in the structure's order.", "The gradients are those of the magnetic state, whose order, uneven filling of the orbitals or slight distortion can give a site a gradient or an asymmetry that the structure's symmetry forbids. Where it makes a site's atoms differ, the largest is given. An NQR line leaves out the hyperfine field of that order, which would split it.", "The remaining notes are on the crystal's structure and ground state.", "In our tests on oxides, the gap in r²SCAN with a U missed measured ones by 0.5 eV on average, and was about as often too wide as too narrow.", "r²SCAN+U can choose the wrong magnetic order, or give one to a crystal that really has none."], "structure": {"cell": {"a": 8.241, "b": 5.465, "c": 7.124, "beta": 91.63}, "sites": [["Na", "2a", 0, 0, 0], ["Fe", "2c", 0, 0, 0.5], ["Se", "4i", 0.3626, 0, 0.7251], ["O", "4i", 0.2374, 0, 0.54], ["O", "4i", 0.2804, 0, 0.9266], ["O", "8j", 0.0194, 0.2538, 0.2925]], "relaxed_in": "r²SCAN+U (U = 2.5 eV on Fe)", "starting_structure": "a measured one from the Crystallography Open Database"}, "values": {"sites": {"Na": {"Vzz_1e21_V_per_m2": -0.9, "asymmetry": 0.72, "Vzz_axis": "at 24° to its shortest bond (to O)", "isotope": "23Na", "quadrupole_coupling_size_MHz": 2.27, "highest_NQR_line_MHz": 1.23}, "Fe": {"Vzz_1e21_V_per_m2": -2.68, "asymmetry": 0.78}, "Se": {"Vzz_1e21_V_per_m2": -6.34, "asymmetry": 0.3}, "O1": {"Vzz_1e21_V_per_m2": 17.5, "asymmetry": 0.25, "isotope": "17O", "quadrupole_coupling_size_MHz": 10.8, "highest_NQR_line_MHz": 3.21}, "O2": {"Vzz_1e21_V_per_m2": 18.3, "asymmetry": 0.12, "isotope": "17O", "quadrupole_coupling_size_MHz": 11.3, "highest_NQR_line_MHz": 3.39}, "O3": {"Vzz_1e21_V_per_m2": 17.2, "asymmetry": 0.21, "isotope": "17O", "quadrupole_coupling_size_MHz": 10.6, "highest_NQR_line_MHz": 3.16}}}, "ground_state": {"method": "r²SCAN+U", "program": "dft", "energy_above_hull_meV_per_atom": 0, "magnetic_order": "antiferromagnetic"}, "run_times": {"this_property": ["r²SCAN+U single point with electric field gradients (24 atoms, 144 k-points, spin-polarised): 33 s on 16 vCPUs (AMD EPYC)."]}}